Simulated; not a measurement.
{"material": "V on AlSb(001)", "family": "semiconductors under one contact", "design": {"semiconductor": "AlSb", "face": "(001)", "contact": "V"}, "name": "V on AlSb(001)", "semiconductor": "AlSb", "semiconductor_face": "(001)", "contact": "V", "contact_structure": "bcc", "contact_space_group": "Im-3m", "spin": "none, so any magnetic order is left out", "terminating_element": null, "segregated_element": null, "method": "Periodic cells of alternating semiconductor and contact, each with two interfaces and its own orientation of the contact, which takes the strain. The learned potential PET-MAD chose each cell's endings and arrangement. Our DFT code then relaxed all but the semiconductor's middle in r²SCAN (PAW, 480 eV). A barrier joins r²SCAN's Fermi level to the bulk's HSE06 band edges through the electrostatic potential in that middle, with spin–orbit coupling in the valence edge. It and the interface energy are means of the cell's two interfaces. The interface energy is against the bulk semiconductor and the strained contact, whose strain energy is the learned potential's, at the chemical potentials given, and against the pure element for any added atoms. A relaxation has settled once its forces are under 0.12 eV/Å and the next step promises under 0.03 eV, or once they are under 0.35 eV/Å and two steps have gained under 0.03 eV.", "check_against_measurements": {"summary": "The calculated electron barriers were compared with 84 published values, for cleanly laid metals and a few silicides on 16 semiconductors, and their difference between two semiconductors under one contact was 0.42 eV off (root mean square), or 0.38 eV without two partly finished cases. Diamond, SiC, GaN and ZnO were then set aside, as their barriers had been 0.6 to 1.2 eV off in separate checks of changing the contact, and on the other eleven it was 0.30 eV off, against 0.58 eV for predicting none, with barriers that were 0.16 eV too low on average, and nearly 0.4 eV on ZnS, ZnTe and CdTe. The difference between two contacts on one III–V crystal was worse than predicting none, and so was that between two nitrides or other such compounds on Si or Ge. On Ge, counting a later comparison, six of the seven contacts that were calculated under 0.35 eV measure 0.49 to 0.60. The ordered alloys, InAs, GaSb, AlSb, AlP, BP, BAs, BeTe, CdSe, the polar faces of CdS, compound contacts on any of these but Si and Ge, hole barriers, interface energies and the effect of changing the face are unchecked.", "properties": {"electron barrier": {"bar": "missed, with an error in a change of 0.42 eV, against a bar of 0.40 and 1.50 for predicting no change, once two partly finished cases are counted", "least_change_taken_as_resolved": "0.45 eV"}}, "failed": {"a barrier's change between two contacts on one III–V crystal": "an error in a change of 0.22 eV, against a bar of 0.40 and 0.17 for predicting no change", "a barrier's change between two nitrides or other such compounds on Si or Ge": "an error in a change of 0.36 eV, against a bar of 0.40 and 0.26 for predicting no change"}}, "notes": ["every interface is clean and at 0 K; the search lets the outer 3 to 4 Å of each crystal mix, which for a reactive metal can take up most or all of the contact, as that may be only 11 Å thick", "the search is short and can miss the lowest arrangement, and the barriers have no image lowering or band bending", "the k-mesh is shifted to leave out the zone's centre, so states at a band's very edge aren't sampled; a negative barrier means that the Fermi level lies in the band, and its size is rough", "VASP supplied the band edges' small steps from the k-mesh to the true extrema, and the spin–orbit shift"], "electron_barrier_eV": 1.0, "hole_barrier_eV": 0.57, "hse06_band_gap_eV": 1.57, "interface_energy_J_per_m2": 0.53, "values_are": "means over the cells", "cells_without_a_result": 0, "barrier_standard_error_eV": 0.1, "barrier_standard_error_is": "from the 0.14 eV by which such a contact's cells usually scatter", "chemical_potentials_against_the_elements_eV": {"Al": -0.27, "Sb": -0.27, "V": 0.0}, "cells": [{"contact_face": "(100)", "contact_strains_percent": [3.6, 3.6], "area_angstrom2": 38.2, "formula": "Al18Sb18V36", "electron_barrier_eV": 1.08, "hole_barrier_eV": 0.5, "interface_energy_J_per_m2": 0.38, "k_mesh": [4, 4, 1], "largest_force_eV_per_angstrom": 0.098, "relaxation_settled": true, "thickest_mixed_layer_angstrom": 0.0, "contact_atoms": 36, "contact_atoms_over_3.6_angstrom_from_the_semiconductors": 20, "structure_from_the_learned_potential": {"lattice_angstrom": [[4.37, 4.37, 0.0], [-4.37, 4.37, 0.0], [-4.35, 0.018, 38.563]], "species": ["V", "V", "V", "V", "V", "V", "V", "V", "V", "V", "V", "V", "Al", "Al", "Sb", "Sb", "Al", "Sb", "Sb", "Al", "Al", "Sb", "Sb", "Al", "Al", "Sb", "Sb", "Al", "Al", "Sb", "Sb", "Al", "Al", "Sb", "Sb", "Al", "Al", "Sb", "Sb", "Al", "Al", "Sb", "Sb", "Al", "Sb", "Sb", "Al", "Al", "V", "V", "V", "V", "V", "V", "V", "V", "V", "V", "V", "V", "V", "V", "V", "V", "V", "V", "V", "V", "V", "V", "V", "V"], "cartesian_positions_angstrom": [[2.179, 2.176, -17.167], [-0.007, 4.361, -17.13], [4.364, 4.362, -17.129], [2.178, 6.546, -17.103], [0.019, 6.553, -15.648], [-0.025, 2.183, -15.646], [2.182, 4.384, -15.623], [-2.188, 4.351, -15.623], [-2.183, 6.557, -14.456], [0.0, 4.371, -14.346], [-0.0, 0.001, -14.344], [2.183, 6.557, -14.166], [2.184, 4.276, -12.814], [-2.185, 4.469, -12.814], [0.119, 2.187, -12.634], [-0.124, 6.556, -12.632], [2.177, 6.559, -11.081], [2.184, 4.147, -10.021], [-2.188, 4.604, -10.022], [4.366, 4.377, -8.51], [-0.004, 4.374, -8.512], [-0.014, 2.19, -6.96], [0.016, 6.559, -6.962], [-2.185, 2.185, -5.408], [2.185, 2.185, -5.408], [-2.185, 4.37, -3.863], [2.185, 4.37, -3.863], [0.0, 0.0, -2.318], [0.0, 4.37, -2.318], [0.0, 2.185, -0.772], [0.0, 6.555, -0.772], [2.185, 6.555, 0.772], [2.185, 2.185, 0.772], [-2.185, 4.37, 2.318], [2.185, 4.37, 2.318], [0.0, 0.0, 3.863], [0.0, 4.37, 3.863], [0.0, 2.185, 5.408], [0.0, 6.555, 5.408], [-2.186, 2.186, 6.96], [2.184, 2.184, 6.959], [2.41, 4.369, 8.469], [-2.41, 4.369, 8.47], [0.0, 4.374, 9.536], [0.0, 2.061, 11.084], [0.003, 6.679, 11.084], [-2.276, 4.365, 11.268], [2.284, 4.366, 11.269], [0.002, 4.369, 12.616], [2.188, 6.55, 12.797], [-2.182, 6.551, 12.794], [0.003, 0.0, 12.91], [2.172, 4.368, 14.08], [-2.164, 4.369, 14.079], [0.004, 2.206, 14.104], [0.004, 6.532, 14.104], [0.005, 4.368, 15.559], [-2.18, 2.183, 15.585], [-2.179, 6.553, 15.584], [-4.364, 4.368, 15.621], [0.008, 6.548, 17.062], [2.187, 4.369, 17.056], [-2.171, 4.37, 17.055], [0.009, 2.19, 17.063], [-2.175, 6.556, 18.511], [0.01, 4.371, 18.508], [-4.36, 4.372, 18.511], [-2.175, 2.186, 18.507], [0.018, 2.19, 19.955], [-2.173, 4.381, 19.962], [2.197, 4.368, 19.962], [0.006, 6.559, 19.956]]}, "structure_relaxed_in_r2scan": {"lattice_angstrom": [[4.37, 4.37, 0.0], [-4.37, 4.37, 0.0], [-4.282, 0.92, 38.245]], "species": ["V", "V", "V", "V", "V", "V", "V", "V", "V", "V", "V", "V", "Al", "Al", "Sb", "Sb", "Al", "Sb", "Sb", "Al", "Al", "Sb", "Sb", "Al", "Al", "Sb", "Sb", "Al", "Al", "Sb", "Sb", "Al", "Al", "Sb", "Sb", "Al", "Al", "Sb", "Sb", "Al", "Al", "Sb", "Sb", "Al", "Sb", "Sb", "Al", "Al", "V", "V", "V", "V", "V", "V", "V", "V", "V", "V", "V", "V", "V", "V", "V", "V", "V", "V", "V", "V", "V", "V", "V", "V"], "cartesian_positions_angstrom": [[2.206, 2.083, -17.067], [0.012, 4.255, -17.04], [4.394, 4.26, -17.033], [2.201, 6.455, -17.028], [0.029, 6.507, -15.576], [-0.01, 2.137, -15.574], [2.192, 4.334, -15.554], [-2.173, 4.308, -15.557], [-2.179, 6.533, -14.429], [0.01, 4.347, -14.366], [0.004, -0.018, -14.37], [2.193, 6.526, -14.268], [2.193, 4.262, -12.731], [-2.179, 4.423, -12.747], [0.078, 2.161, -12.53], [-0.066, 6.531, -12.532], [2.188, 6.54, -10.928], [2.184, 4.09, -9.984], [-2.185, 4.622, -9.993], [4.372, 4.367, -8.487], [-0.002, 4.363, -8.486], [-0.012, 2.18, -6.943], [0.012, 6.551, -6.945], [-2.185, 2.185, -5.408], [2.185, 2.185, -5.408], [-2.185, 4.37, -3.863], [2.185, 4.37, -3.863], [0.0, 0.0, -2.318], [0.0, 4.37, -2.318], [0.0, 2.185, -0.772], [0.0, 6.555, -0.772], [2.185, 6.555, 0.772], [2.185, 2.185, 0.772], [-2.185, 4.37, 2.318], [2.185, 4.37, 2.318], [0.0, 0.0, 3.863], [0.0, 4.37, 3.863], [0.0, 2.185, 5.408], [0.0, 6.555, 5.408], [-2.185, 2.196, 6.95], [2.188, 2.203, 6.95], [2.496, 4.386, 8.451], [-2.404, 4.386, 8.454], [0.044, 4.403, 9.392], [0.038, 2.155, 11.002], [0.034, 6.668, 10.992], [-2.23, 4.422, 11.203], [2.295, 4.414, 11.206], [0.03, 4.423, 12.733], [2.211, 6.605, 12.83], [-2.153, 6.6, 12.843], [0.029, 0.043, 12.892], [2.232, 4.42, 14.03], [-2.11, 4.418, 14.014], [0.057, 2.25, 14.042], [0.061, 6.588, 14.041], [0.094, 4.46, 15.485], [-2.086, 2.268, 15.501], [-2.098, 6.631, 15.511], [-4.279, 4.458, 15.531], [0.121, 6.795, 16.954], [2.302, 4.602, 16.933], [-2.056, 4.596, 16.929], [0.12, 2.438, 16.95], [-2.058, 6.99, 18.371], [0.136, 4.803, 18.346], [-4.248, 4.805, 18.369], [-2.052, 2.612, 18.344], [0.132, 2.812, 19.763], [-2.066, 5.028, 19.779], [2.307, 5.012, 19.789], [0.116, 7.187, 19.762]]}}, {"contact_face": "(110)", "contact_strains_percent": [3.6, -2.3], "area_angstrom2": 76.4, "formula": "Al33Sb34V78", "electron_barrier_eV": 0.92, "hole_barrier_eV": 0.65, "interface_energy_J_per_m2": 0.68, "rough_electron_barriers_at_the_semiconductors_upper_and_lower_faces_from_the_field_in_its_middle_eV": [1.06, 0.79], "k_mesh": [4, 4, 1], "largest_force_eV_per_angstrom": 0.099, "relaxation_settled": true, "thickest_mixed_layer_angstrom": 0.4, "contact_atoms": 78, "contact_atoms_over_3.6_angstrom_from_the_semiconductors": 42, "structure_from_the_learned_potential": {"lattice_angstrom": [[8.74, 0.0, 0.0], [0.0, 8.74, 0.0], [-2.324, 4.027, 38.14]], "species": ["V", "V", "V", "V", "V", "V", "V", "V", "V", "V", "V", "V", "Al", "V", "V", "V", "Al", "Al", "V", "Al", "V", "V", "V", "V", "Al", "Sb", "Sb", "Sb", "Sb", "Sb", "Al", "Al", "Al", "Al", "Sb", "Sb", "Sb", "Sb", "Al", "Al", "Al", "Al", "Sb", "Sb", "Sb", "Sb", "Al", "Al", "Al", "Al", "Sb", "Sb", "Sb", "Sb", "Al", "Al", "Al", "Al", "Sb", "Sb", "Sb", "Sb", "Al", "Al", "Al", "Al", "Sb", "Sb", "Sb", "Sb", "Al", "Al", "Al", "Al", "Sb", "Sb", "Sb", "Sb", "Al", "Al", "Sb", "Sb", "Sb", "Al", "Al", "V", "Sb", "V", "V", "V", "V", "V", "Sb", "V", "V", "V", "V", "V", "V", "V", "V", "V", "V", "V", "V", "V", "V", "V", "V", "V", "V", "V", "V", "V", "V", "V", "V", "V", "V", "V", "V", "V", "V", "V", "V", "V", "V", "V", "V", "V", "V", "V", "V", "V", "V", "V", "V", "V", "V", "V", "V", "V", "V", "V", "V"], "cartesian_positions_angstrom": [[0.046, 5.028, -14.864], [4.408, 5.046, -14.808], [0.048, 8.08, -14.796], [4.406, 8.056, -14.753], [4.4, 2.084, -14.677], [6.59, 6.514, -14.707], [0.054, 2.076, -14.681], [2.223, 6.518, -14.658], [2.232, 0.722, -14.638], [6.589, 0.728, -14.628], [2.23, 3.603, -14.592], [6.595, 3.584, -14.592], [0.027, 6.559, -12.809], [6.588, 8.055, -12.732], [6.583, 5.086, -12.731], [2.25, 8.063, -12.647], [0.043, 3.613, -12.636], [4.425, 6.575, -12.64], [2.246, 5.093, -12.618], [4.42, 3.584, -12.588], [0.045, 0.711, -12.482], [2.223, 2.143, -12.47], [4.405, 0.717, -12.466], [6.613, 2.12, -12.385], [7.245, 6.571, -10.674], [1.359, 6.614, -10.438], [2.297, 0.696, -10.174], [6.585, 0.416, -10.175], [2.261, 3.811, -10.094], [6.583, 4.01, -10.1], [0.052, 0.054, -8.556], [0.033, 4.271, -8.51], [4.426, 0.118, -8.529], [4.417, 4.306, -8.522], [4.363, 6.575, -7.064], [4.382, 2.208, -6.897], [-0.015, 6.544, -6.988], [0.0, 2.157, -6.898], [6.555, 2.185, -5.408], [6.555, 6.555, -5.408], [2.185, 2.185, -5.408], [2.185, 6.555, -5.408], [6.555, 4.37, -3.863], [6.555, 0.0, -3.863], [2.185, 4.37, -3.863], [2.185, 0.0, -3.863], [0.0, 0.0, -2.318], [0.0, 4.37, -2.318], [4.37, 0.0, -2.318], [4.37, 4.37, -2.318], [0.0, 2.185, -0.772], [0.0, 6.555, -0.772], [4.37, 2.185, -0.772], [4.37, 6.555, -0.772], [2.185, 6.555, 0.772], [2.185, 2.185, 0.772], [6.555, 6.555, 0.772], [6.555, 2.185, 0.772], [2.185, 0.0, 2.318], [2.185, 4.37, 2.318], [6.555, 0.0, 2.318], [6.555, 4.37, 2.318], [4.37, 4.37, 3.863], [4.37, 0.0, 3.863], [0.0, 4.37, 3.863], [0.0, 0.0, 3.863], [4.37, 6.555, 5.408], [4.37, 2.185, 5.408], [0.0, 6.555, 5.408], [0.0, 2.185, 5.408], [6.52, 2.367, 7.018], [6.538, 6.461, 6.928], [2.218, 2.248, 7.028], [2.206, 6.452, 6.916], [5.89, 8.725, 8.16], [2.95, 8.629, 8.296], [2.135, 4.423, 8.622], [6.484, 4.516, 8.733], [0.036, 4.69, 10.36], [4.173, 4.838, 10.39], [8.228, 1.948, 10.507], [0.32, 7.476, 10.638], [4.528, 2.012, 10.662], [3.498, 7.609, 10.714], [6.333, 8.706, 10.795], [4.157, 6.186, 12.762], [6.443, 4.741, 12.794], [8.65, 3.28, 12.799], [6.454, 1.84, 12.799], [8.495, 0.313, 12.812], [2.075, 4.693, 12.826], [4.38, 0.286, 12.815], [2.074, 1.726, 12.856], [0.041, 6.032, 12.896], [4.209, 3.365, 12.897], [2.039, 7.638, 12.92], [6.497, 7.5, 12.993], [6.447, 0.334, 14.95], [2.085, 6.137, 14.964], [8.63, 1.776, 14.962], [4.255, 1.784, 14.96], [4.263, 4.717, 14.977], [8.647, 4.677, 14.998], [4.269, 7.611, 14.983], [8.642, 7.605, 14.994], [6.437, 3.169, 15.049], [2.086, 3.313, 15.058], [2.078, 0.261, 15.105], [6.466, 6.204, 15.112], [2.082, 7.592, 17.138], [6.452, 7.623, 17.137], [4.265, 0.329, 17.104], [2.077, 1.775, 17.112], [8.634, 0.328, 17.106], [6.448, 1.77, 17.113], [4.262, 3.235, 17.096], [2.084, 4.709, 17.128], [8.636, 3.237, 17.088], [6.451, 4.694, 17.118], [4.271, 6.147, 17.116], [8.638, 6.149, 17.133], [2.082, 0.328, 19.239], [6.451, 0.325, 19.21], [4.262, 1.783, 19.214], [2.083, 3.237, 19.233], [8.639, 1.785, 19.215], [6.45, 3.243, 19.227], [4.267, 4.704, 19.232], [2.082, 6.16, 19.246], [8.638, 4.7, 19.23], [6.454, 6.157, 19.264], [4.265, 7.607, 19.235], [8.64, 7.612, 19.236], [2.078, 1.803, 21.32], [6.457, 1.804, 21.3], [4.265, 3.248, 21.342], [2.083, 4.714, 21.342], [8.643, 3.249, 21.348], [6.455, 4.716, 21.327], [4.266, 6.168, 21.407], [2.083, 7.601, 21.364], [8.644, 6.171, 21.392], [6.454, 7.597, 21.35], [4.263, 0.33, 21.356], [8.646, 0.331, 21.369]]}, "structure_relaxed_in_r2scan": {"lattice_angstrom": [[8.74, 0.0, 0.0], [0.0, 8.74, 0.0], [-2.33, 4.078, 37.991]], "species": ["V", "V", "V", "V", "V", "V", "V", "V", "V", "V", "V", "V", "Al", "V", "V", "V", "Al", "Al", "V", "Al", "V", "V", "V", "V", "Al", "Sb", "Sb", "Sb", "Sb", "Sb", "Al", "Al", "Al", "Al", "Sb", "Sb", "Sb", "Sb", "Al", "Al", "Al", "Al", "Sb", "Sb", "Sb", "Sb", "Al", "Al", "Al", "Al", "Sb", "Sb", "Sb", "Sb", "Al", "Al", "Al", "Al", "Sb", "Sb", "Sb", "Sb", "Al", "Al", "Al", "Al", "Sb", "Sb", "Sb", "Sb", "Al", "Al", "Al", "Al", "Sb", "Sb", "Sb", "Sb", "Al", "Al", "Sb", "Sb", "Sb", "Al", "Al", "V", "Sb", "V", "V", "V", "V", "V", "Sb", "V", "V", "V", "V", "V", "V", "V", "V", "V", "V", "V", "V", "V", "V", "V", "V", "V", "V", "V", "V", "V", "V", "V", "V", "V", "V", "V", "V", "V", "V", "V", "V", "V", "V", "V", "V", "V", "V", "V", "V", "V", "V", "V", "V", "V", "V", "V", "V", "V", "V", "V", "V"], "cartesian_positions_angstrom": [[0.047, 5.012, -14.862], [4.398, 5.041, -14.767], [0.049, 8.107, -14.784], [4.4, 8.058, -14.738], [4.387, 2.035, -14.64], [6.594, 6.509, -14.728], [0.059, 2.034, -14.656], [2.22, 6.499, -14.653], [2.234, 0.7, -14.635], [6.586, 0.726, -14.632], [2.234, 3.581, -14.577], [6.592, 3.554, -14.581], [0.014, 6.552, -12.818], [6.583, 8.076, -12.781], [6.557, 5.074, -12.8], [2.237, 8.069, -12.659], [0.036, 3.604, -12.62], [4.426, 6.597, -12.571], [2.247, 5.095, -12.641], [4.41, 3.568, -12.552], [0.052, 0.73, -12.452], [2.216, 2.163, -12.429], [4.387, 0.735, -12.412], [6.615, 2.135, -12.373], [7.164, 6.562, -10.739], [1.363, 6.605, -10.491], [2.275, 0.678, -10.172], [6.609, 0.403, -10.185], [2.252, 3.808, -10.116], [6.609, 3.986, -10.144], [0.063, 0.074, -8.541], [0.048, 4.302, -8.53], [4.426, 0.11, -8.56], [4.424, 4.316, -8.566], [4.364, 6.575, -7.071], [4.383, 2.212, -6.922], [-0.002, 6.56, -6.984], [-0.002, 2.186, -6.908], [6.555, 2.185, -5.408], [6.555, 6.555, -5.408], [2.185, 2.185, -5.408], [2.185, 6.555, -5.408], [6.555, 4.37, -3.863], [6.555, 0.0, -3.863], [2.185, 4.37, -3.863], [2.185, 0.0, -3.863], [0.0, 0.0, -2.318], [0.0, 4.37, -2.318], [4.37, 0.0, -2.318], [4.37, 4.37, -2.318], [0.0, 2.185, -0.772], [0.0, 6.555, -0.772], [4.37, 2.185, -0.772], [4.37, 6.555, -0.772], [2.185, 6.555, 0.772], [2.185, 2.185, 0.772], [6.555, 6.555, 0.772], [6.555, 2.185, 0.772], [2.185, 0.0, 2.318], [2.185, 4.37, 2.318], [6.555, 0.0, 2.318], [6.555, 4.37, 2.318], [4.37, 4.37, 3.863], [4.37, 0.0, 3.863], [0.0, 4.37, 3.863], [0.0, 0.0, 3.863], [4.37, 6.555, 5.408], [4.37, 2.185, 5.408], [0.0, 6.555, 5.408], [0.0, 2.185, 5.408], [6.522, 2.373, 7.028], [6.541, 6.469, 6.938], [2.221, 2.252, 7.03], [2.204, 6.457, 6.932], [5.918, 8.738, 8.186], [2.975, 8.633, 8.287], [2.12, 4.415, 8.642], [6.473, 4.521, 8.751], [0.012, 4.668, 10.401], [4.167, 4.841, 10.417], [8.241, 1.92, 10.6], [0.364, 7.438, 10.708], [4.507, 2.024, 10.758], [3.448, 7.645, 10.73], [6.313, 8.736, 10.832], [4.154, 6.22, 12.772], [6.435, 4.724, 12.81], [8.664, 3.282, 12.87], [6.458, 1.84, 12.84], [8.472, 0.303, 12.883], [2.066, 4.721, 12.864], [4.386, 0.235, 12.891], [2.08, 1.7, 12.891], [0.062, 6.002, 12.978], [4.176, 3.39, 12.995], [2.049, 7.606, 12.936], [6.496, 7.494, 13.022], [6.446, 0.33, 15.005], [2.088, 6.158, 15.004], [8.625, 1.769, 15.009], [4.249, 1.782, 15.023], [4.262, 4.728, 15.032], [8.655, 4.685, 15.052], [4.276, 7.612, 15.022], [8.645, 7.611, 15.067], [6.42, 3.182, 15.093], [2.079, 3.316, 15.1], [2.073, 0.268, 15.181], [6.474, 6.216, 15.148], [2.088, 7.6, 17.142], [6.454, 7.627, 17.142], [4.258, 0.333, 17.119], [2.072, 1.789, 17.12], [8.636, 0.342, 17.122], [6.441, 1.773, 17.098], [4.26, 3.228, 17.099], [2.089, 4.722, 17.128], [8.632, 3.232, 17.076], [6.446, 4.689, 17.136], [4.274, 6.16, 17.122], [8.647, 6.165, 17.152], [2.082, 0.324, 19.199], [6.451, 0.321, 19.148], [4.259, 1.783, 19.175], [2.078, 3.236, 19.182], [8.639, 1.796, 19.177], [6.447, 3.239, 19.167], [4.262, 4.699, 19.181], [2.089, 6.158, 19.2], [8.64, 4.697, 19.179], [6.453, 6.163, 19.233], [4.264, 7.596, 19.202], [8.648, 7.612, 19.207], [2.07, 1.804, 21.228], [6.459, 1.81, 21.2], [4.252, 3.244, 21.25], [2.072, 4.723, 21.276], [8.647, 3.25, 21.259], [6.456, 4.728, 21.236], [4.258, 6.174, 21.328], [2.084, 7.604, 21.297], [8.644, 6.184, 21.317], [6.452, 7.597, 21.268], [4.253, 0.336, 21.293], [8.648, 0.337, 21.308]]}}], "run_times": ["structure search with the learned potential PET-MAD, 6 runs (72 to 229 atoms): 334 to 749 s each on 16 vCPUs (AMD EPYC, Intel Xeon).", "r²SCAN relaxation in our DFT code, 2 runs (72 to 145 atoms): 167 to 297 s each on 16 vCPUs (AMD EPYC, Intel Xeon).", "r²SCAN single point in our DFT code (72 atoms): 223 s on 16 vCPUs (Intel Xeon).", "r²SCAN single point in our DFT code (145 atoms): 206 s on 16 vCPUs (Intel Xeon)."]}